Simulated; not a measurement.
{"formula": "CaAg5", "space_group": "F-43m", "property": "optical response and colour of a metal", "method": {"name": "r²SCAN", "program": "dft", "known_error": "In our tests on 21 metals, its reflectance near 633 nm missed the measured one by 4 percentage points in the median, but by 19 to 28 in copper, TiN and AuAl₂, and in an earlier test by 38 in VN."}, "notes": ["The spectrum is that of independent particles, without local fields or spin–orbit coupling. The free electrons' damping isn't calculated, but taken as 0.1 eV. The transitions between bands are smeared by 0.1 eV, and their lifetimes, which would smooth peaks and dips, are left out.", "A reflectance is a flat surface's at normal incidence, and the colour is that of its mirror reflection in daylight. They and ε are means over polarisations. The film is free-standing and has that mean ε, and the sunlight is AM1.5G. The sphere is far smaller than the wavelength, and a value for a range is a mean over photon energy.", "r²SCAN puts the filled d bands of Ag too high, so any transitions from them begin too low, in a true metal by some tenths of an eV.", "The lowest plasmon is taken as the first energy at which ε₁ rises through zero with an ε₂ under 2, or under 5 if that zero is sharp. The strongest peak of energy loss can lie far higher."], "structure": {"cell": {"a": 7.818}, "sites": [["Ca", "4a", 0, 0, 0], ["Ag", "4c", 0.25, 0.25, 0.25], ["Ag", "16e", 0.6246, 0.6246, 0.6246]], "relaxed_in": "r²SCAN", "starting_structure": "a calculated one from the Open Quantum Materials Database"}, "values": {"unscreened_plasma_energy_of_free_electrons_eV": 5.87, "lowest_plasmon_eV": 5.89, "interband_onset_eV": null, "reflectance_percent": {"450 nm": 66, "550 nm": 74, "633 nm": 78, "650 nm": 79}, "permittivity_at_633_nm": {"ε1": -14, "ε2": 7.8}, "interband_ε2": {"0.5 eV": 44, "0.75 eV": 47, "1 eV": 46, "1.25 eV": 25, "1.5 eV": 14, "2 eV": 7.2, "3 eV": 3.1, "5 eV": 3.6}, "plasmonic_quality_−ε1/ε2_at_633_nm": 1.8, "colour_CIELAB": {"L*": 89, "a*": -1, "b*": 7, "C*": 7}, "sunlight_absorbed_by_an_opaque_piece_percent": 23, "daylight_through_a_10_nm_film_percent": 44, "absorption_of_a_small_sphere_in_water_um2_per_um3": {"400 to 700 nm": 41, "700 to 1350 nm": 2.8}, "mean_interband_ε2_from_800_to_2500_nm": 36}, "ground_state": {"method": "r²SCAN", "program": "dft", "energy_above_hull_meV_per_atom": 12, "magnetic_order": "none"}, "notes_on_the_results": {"notes": ["With the transitions between bands, the lowest plasmon lies at 5.89 eV, where the mean ε₁ rises through zero and ε₂, with the free electrons' part, is 2.0.", "Up to 8 eV, the mean ε₂ of the transitions between bands has local peaks of 5.2 at 3.6 eV and 3.1 at 7.2 eV. It is already over 1 at 0.3 eV, the lowest energy that is looked at, so no onset is given. A clear window, in which it stays under 1 just above the plasmon, is looked for only where the plasmon lies under 5 eV.", "Between 0.5 and 5 eV, a small sphere of it in water absorbs with its most prominent peak at 3.05 eV, where its cross-section for each volume is 102 μm² per μm³ and ε is −3.1 + 3.2i. The sphere's plasmon needs ε₁ near −3.5 and a small ε₂."]}, "run_times": {"this_property": ["r²SCAN single point with independent-particle optics (6 atoms, 8×8×8 k-mesh, 94 bands, k·p interpolation between the k-points): 41 s on 4 vCPUs (AMD EPYC)."]}}